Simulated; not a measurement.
{"formula": "YScNi2", "space_group": "Fm-3m", "property": "relaxed structure and formation energy", "method": {"name": "r²SCAN", "program": "dft", "known_error": "On alloys and other crystals with few anions or none in our tests, it missed measured formation enthalpies by 0.05 eV per atom and volumes by 1.5% on average. Its competing phases and elements may have used any of our builds. Put on one zero, their energies agreed within 0.13 meV per atom in nine of ten, but about one magnetic run in fifty ended in another state."}, "notes": ["A learned potential took the relaxation's first steps, and DFT finished it. No distortion of lower symmetry was looked for, except any that an order of spins or orbitals brings, so the crystal may be unstable against one.", "The hull is built from a list of measured and predicted phases of these elements, in the same method. Most of those were relaxed by a learned potential and then loosely by DFT, which in a few left the potential's cell as it was.", "In our tests the cohesive energies of 22 transition metals missed by 0.4 eV per atom on average, and a compound carries its elements' errors in proportion.", "The states at the Fermi level are averaged over about 0.1 eV.", "The formation energy is relative to hcp Y (ferromagnetic in r²SCAN, unlike the real metal; the moments lower that metal by about 40 meV per Y atom), hcp Sc (ferromagnetic in r²SCAN, unlike the real metal; the moments lower that metal by about 40 meV per Sc atom) and ferromagnetic fcc Ni."], "values": {"formation_energy_eV_per_atom": -0.355, "energy_above_hull_meV_per_atom": 65, "cohesive_energy_eV_per_atom": 4.72, "band_gap_eV": 0.0, "states_at_fermi_level_per_eV_per_atom": 0.66, "unenhanced_sommerfeld_coefficient_mJ_per_K2_per_mol_of_atoms": 1.56, "density_g_per_cm3": 6.01, "volume_Å3_per_atom": 17.36, "magnetic_order": "none", "dimensions_of_bonding": 3, "is_polar": false, "nearest_neighbours_Å": {"Sc–Ni": 2.83, "Y–Ni": 2.83}, "neighbours": {"Y": "8 Ni at 2.83 Å and 6 Sc at 3.26 Å", "Sc": "8 Ni at 2.83 Å and 6 Y at 3.26 Å", "Ni": "4 Y at 2.83 Å, 4 Sc at 2.83 Å and 6 Ni at 3.26 Å"}, "lowest_mixture_of_other_formulas": [{"formula": "ScNi", "space_group": "Pm-3m", "share_of_atoms": 0.5, "formation_energy_eV_per_atom": -0.466, "structure_is_from": "the Materials Project"}, {"formula": "YNi", "space_group": "Pnma", "share_of_atoms": 0.5, "formation_energy_eV_per_atom": -0.374, "structure_is_from": "the Materials Project"}], "energy_above_that_mixture_meV_per_atom": 65}, "structure": {"cell": {"a": 6.525}, "sites": [["Y", "4a", 0, 0, 0], ["Sc", "4b", 0.5, 0.5, 0.5], ["Ni", "8c", 0.25, 0.25, 0.25]], "relaxed_in": "r²SCAN", "before_relaxation": {"source": "a calculated one from the Alexandria database", "space_group": "Fm-3m", "cell": {"a": 6.577}, "sites": [["Y", "4a", 0, 0, 0], ["Sc", "4b", 0.5, 0.5, 0.5], ["Ni", "8c", 0.25, 0.25, 0.25]]}}, "notes_on_the_results": {"notes": ["Another structure of this formula, one from Alexandria in space group Amm2, lies 27 meV per atom below the crystal. That structure has a formation energy of −0.382 eV per atom and 18.2 Å³ per atom, and is listed with 4 atoms in its primitive cell. On its own mesh of k-points, that structure's gap is zero in r²SCAN.", "No lower state came from starting with parallel or opposed spins."]}, "run_times": {"relaxation_and_ground_state": ["The learned potential PET-OMat, first guess at the structure, which DFT may not use (4 atoms): 6 s on 4 vCPUs (Intel Xeon).", "r²SCAN single point, 10 runs: from 3 s (4 atoms, 8×8×8 k-mesh, light settings) to 32 s (8 atoms, 256 k-points, spin-polarised, light settings) on 4 vCPUs (Intel Xeon), summing to 2.5 min.", "r²SCAN relaxation, 2 runs (4 atoms): 13 s (8×8×8 k-mesh, 4 steps) and 13 s (15×15×15 k-mesh, 5 steps) on 4 vCPUs (Intel Xeon).", "r²SCAN single point with band energies (4 atoms, 9×9×9 k-mesh, bands at 108 k-points): 6 s on 4 vCPUs (Intel Xeon).", "Together these used 12 vCPU-minutes."]}}